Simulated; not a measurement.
{"formula": "ZrPd9Ga2", "space_group": "P4/mmm", "property": "optical response and colour of a metal", "method": {"name": "r²SCAN", "program": "dft", "known_error": "In our tests on 21 metals, its reflectance near 633 nm missed the measured one by 4 percentage points in the median, but by 19 to 28 in copper, TiN and AuAl₂, and in an earlier test by 38 in VN."}, "notes": ["The spectrum is that of independent particles, without local fields or spin–orbit coupling. The free electrons' damping isn't calculated, but taken as 0.1 eV. The transitions between bands are smeared by 0.1 eV, and their lifetimes, which would smooth peaks and dips, are left out.", "A reflectance is a flat surface's at normal incidence, and the colour is that of its mirror reflection in daylight. They and ε are means over polarisations. The film is free-standing and has that mean ε, and the sunlight is AM1.5G. The sphere is far smaller than the wavelength, and a value for a range is a mean over photon energy.", "The lowest plasmon is taken as the first energy at which ε₁ rises through zero with an ε₂ under 2, or under 5 if that zero is sharp."], "values": {"unscreened_plasma_energy_of_free_electrons_eV": 3.41, "least_unscreened_plasma_energy_over_polarisations_eV": 2.93, "polarisation_of_plasmon_and_onset": "across c", "lowest_plasmon_eV": null, "interband_onset_eV": null, "reflectance_percent": {"450 nm": 64, "550 nm": 62, "633 nm": 60, "650 nm": 59}, "permittivity_at_633_nm": {"ε1": 7.6, "ε2": 35}, "interband_ε2": {"0.5 eV": 45, "0.75 eV": 43, "1 eV": 36, "1.25 eV": 28, "1.5 eV": 27, "2 eV": 35, "3 eV": 13, "5 eV": 6.9}, "colour_CIELAB": {"L*": 83, "a*": -3, "b*": -1, "C*": 3}, "sunlight_absorbed_by_an_opaque_piece_percent": 40, "daylight_through_a_10_nm_film_percent": 12, "width_of_hyperbolic_range_eV": 0.0, "absorption_of_a_small_sphere_in_water_um2_per_um3": {"400 to 700 nm": 12, "700 to 1350 nm": 3.8}, "mean_interband_ε2_from_800_to_2500_nm": 35}, "structure": {"cell": {"a": 3.958, "c": 11.586}, "sites": [["Zr", "1a", 0, 0, 0], ["Pd", "1c", 0.5, 0.5, 0], ["Pd", "2e", 0, 0.5, 0.5], ["Pd", "2h", 0.5, 0.5, 0.3356], ["Pd", "4i", 0, 0.5, 0.1722], ["Ga", "2g", 0, 0, 0.3419]], "relaxed_in": "r²SCAN", "starting_structure": "a calculated one from the Alexandria database"}, "ground_state": {"method": "r²SCAN", "program": "dft", "energy_above_hull_meV_per_atom": 23, "magnetic_order": "none"}, "notes_on_the_results": {"notes": ["The free electrons' plasma energy is 3.41 eV (3.6 across c and 2.9 along c). The plasmon is given for light polarised across c, where the crystal conducts best. That polarisation's ε₁ first rises through zero at 0.52 eV, but with an ε₂ of 49 that is too damped to count as a plasmon. That polarisation has no plasmon up to 24 eV.", "Up to 8 eV, the mean ε₂ of the transitions between bands has a local peak of 35 at 2.0 eV. For light polarised across c, the ε₂ of the transitions between bands is already over 1 at 0.3 eV, the lowest energy that is looked at, so no onset is given.", "The absorption of a small sphere of it in water has no strong, clear peak between 0.5 and 5 eV, but rises to 76 μm² per μm³ by 5 eV. The sphere's plasmon needs ε₁ near −3.5 and a small ε₂.", "From 1.14 eV to 1.29 eV, ε₁ is negative for one polarisation and positive for another, and that is the widest of several such stretches. But to count as hyperbolic it has to be larger in size than ε₂ in both, and no such range is 0.05 eV wide. Within that stretch it comes nearest at 1.20 eV, where ε is 12 + 26i across c and −2.1 + 37i along c."]}, "run_times": {"this_property": ["r²SCAN single point with independent-particle optics (12 atoms, 324 k-points, 162-point k-mesh for the optics, 207 bands, k·p interpolation between the k-points): 2.5 min on 4 vCPUs (AMD EPYC)."]}}